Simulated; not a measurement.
{"formula": "ZrCuAl2", "space_group": "R-3m", "property": "plasma frequency and Fermi velocity", "method": {"name": "r²SCAN", "program": "The DFT code and BoltzTraP2 26.3.1", "known_error": "In our tests on 28 metals, its plasma frequencies missed the measured ones by 13% in the median and were mostly too high, most of all in the magnets Fe and FeSn, at 1.7 and 2.6 times the measured."}, "notes": ["BoltzTraP2 interpolated the bands from 290 irreducible k-points. The sums over the Fermi surface are at 300 K, without spin–orbit coupling. The plasma frequency is Drude's, unscreened. All electrons are taken to have one mean free path λ, which isn't calculated. Correlations that make electrons heavier are left out."], "structure": {"cell": {"a": 5.28, "c": 23.873}, "sites": [["Zr", "3a", 0, 0, 0], ["Zr", "6c", 0, 0, 0.1412], ["Cu", "3b", 0, 0, 0.5], ["Cu", "6c", 0, 0, 0.3342], ["Al", "18h", 0.1651, 0.8349, 0.2498]], "relaxed_in": "r²SCAN", "starting_structure": "a calculated one from the Alexandria database"}, "values": {"plasma_frequency_eV": 3.2, "rms_fermi_velocity_1e5_m_per_s": 5.07, "resistivity_times_mean_free_path_1e-16_ohm_m2": 26.0, "lowest_plasma_frequency_eV": 2.75, "highest_plasma_frequency_eV": 3.4, "resistivity_times_mean_free_path_along_best_axis_1e-16_ohm_m2": 23.3, "resistivity_times_mean_free_path_along_worst_axis_1e-16_ohm_m2": 34.0}, "ground_state": {"method": "r²SCAN", "program": "dft", "energy_above_hull_meV_per_atom": 0, "magnetic_order": "none"}, "notes_on_the_results": {"notes": ["The plasma frequency is 3.40 eV in the ab plane and 2.75 along c, with a root mean square of 3.20. On their own k-mesh, these sums have 0.24 states per eV and atom at the Fermi level.", "The resistivity times λ is 23.3 × 10⁻¹⁶ Ω m² in the ab plane and 34.0 along c, with a harmonic mean of 26.0."]}, "run_times": {"this_property": ["r²SCAN single point with band energies (12 atoms, 256 k-points, bands at 48 k-points): 18 s on 4 vCPUs (AMD EPYC).", "r²SCAN single point with band energies, 4 runs (12 atoms, 256 k-points): from 9 s (bands at 132 k-points) to 13 s (bands at 320 k-points) on 16 vCPUs (AMD EPYC), summing to 42 s.", "BoltzTraP2, band interpolation and Boltzmann transport, 3 runs (12 atoms, 4 bands): from 3 s (48 irreducible k-points) to 4 s (290 irreducible k-points) on 4 vCPUs (AMD EPYC), summing to 10 s.", "Together these used 13 vCPU-minutes."]}}